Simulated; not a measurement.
{"title": "Electromigration barriers: the Al adatom on Ru2Al3(110)", "crystal": {"formula": "Ru2Al3", "structure": "Os2Al3 type", "space group": "I4/mmm (139)", "r²SCAN conventional cell's edges in Å, and its angles": [3.077, 3.077, 14.286, 90.0, 90.0, 90.0]}, "face": "An ideal cut, bare and relaxed, with no search for a reconstruction or segregation. It has Al and Ru outermost.", "method": "Plane-wave PAW DFT, in a periodic slab of 125 atoms, 8.8 Å thick, with its lowest layers held, about 15 Å of vacuum and a dipole correction, at the perfect crystal's lattice at 0 K, with no spin–orbit coupling or zero-point energy. The learned potential PET-MAD proposed the starting structures, and gives none of the values. Structures and vibrations are r²SCAN's, without spin, with 0.25 eV of Gaussian smearing and k-points about 0.24 Å⁻¹ apart. Energies are single points on an interpolated mesh that is twice as fine, extrapolated from 0.15 eV of smearing to none, each with a search for lower electronic and magnetic states at 0.24 Å⁻¹. PBEsol and RPBE take those structures, scaled to their own volumes of the crystal. The smooth cutoff's middle is 450 eV in r²SCAN and 360 eV in the others.", "lab_check": "This method missed its lab check. The main method differed from 11 measured barriers of a metal's own adatom, on faces of Al, Cu, Ir, Rh and W, by 22% on average (9 too high), and gave no value for 1 more. Our limit for passing is 20%. Vacancies, formation energies and compounds' faces are unchecked.", "our_tests": "In r²SCAN, on pure metals, larger slabs moved 47 defects' easiest barriers on average by 5% of their mean size (0.29 eV at most, and 8 by over 10%), their formation energies by 10% (0.22 eV, and 22), and 39 activation energies by 4% (0.28 eV, and 7). Denser k-points moved barriers and activation energies by under 1% on average, and δD's prefactor by up to twofold. Compounds' faces weren't tested so. A search can miss a lower form or route. ", "about": "As this defect travels it carries 1 Al atom with it. A migration barrier is the highest saddle of the lowest route found on which the defect advances without end, over the lowest form that has the same atoms, which needn't lie on that route. How much it carries depends on its number too, so the activation energy adds its formation energy, with atoms taken from or given to the bulk. That is an effective energy at 300 °C, with the chemical potentials that the bulk's single defects set at the exact composition. δD is its number per area in equilibrium, with its vibrations' entropy, times its diffusion coefficient and an atom's volume, on a terrace with no steps or thermal expansion. Neither δD nor the activation energy is given where it forms for under 0.15 eV in this slab, since a face with so cheap a defect wouldn't stay as it was cut. Rates are from classical harmonic transition-state theory, with the forms in equilibrium with each other, and are poor for barriers under about 0.15 eV. All methods use r²SCAN's vibrations of all the free atoms, in which any mode under 0.8 THz counts as that, but for a saddle's unstable one. Diffusion is that of a walk on the listed hops. A hop with no prefactor of its own takes that of r²SCAN's limiting one, and a form with no vibrations of its own takes the entropy of r²SCAN's lowest. The walk's count of parallel paths can be threefold off. The temperatures stand for a working chip, an accelerated test and the hottest step in making its wiring, at zero pressure. The current's force isn't calculated here. Lengths are in Å, volumes in Å³, charges in e and moments in μB. Bader charges are rough, and are left out where the program found their basins unstable.", "search": {"about": "The potential tried the extra atom's hops, alone and in exchange with a neighbour. The defect could have at most two further misplaced atoms or empty sites, within about 5 Å, and no deeper than 1.6 Å. That width left out its displaced neighbours. It sought no saddle over 7 eV. r²SCAN screened the likely hops by single points, and refined the lowest routes by climbing-image elastic bands.", "on the potential": {"forms": 5, "elastic bands": 18}, "in r²SCAN": {"single points": 5, "relaxations": 2, "elastic bands": 2}}, "effective formation energy of its lowest form, eV": {"r²SCAN": 0.07, "PBEsol": -0.03, "RPBE": 0.07, "spread": "0.11 eV, or 184% of their mean size"}, "supercell": [[10.8791, -7.143, 0.0], [10.8791, 7.143, 0.0], [0.0, 0.0, 24.0]], "top layers of the clean face, in r²SCAN": {"Al": {"mean Bader charge": 1.5}, "Ru": {"mean Bader charge": -2.45}}, "forms, with energies over each method's lowest": [{"form": 1, "energy, eV": {"r²SCAN": 0.0, "PBEsol": 0.0, "RPBE": 0.0}, "in r²SCAN": {"parts": [{"part": "Al adatom", "height over the top": 1.69, "straight beneath": "Al, 3.9 down", "neighbours": {"Ru": "2 at 2.37", "Al": "2 at 2.85"}, "Bader charge": 1.08}], "structure": {"elements, in order": "Al30Ru20Al46Ru30", "positions": [[0.0, 0.0, 6.5], [13.0549, -2.7698, 6.5], [4.3516, 2.7698, 6.5], [2.1758, 0.0, 8.6758], [15.2308, -2.7698, 8.6758], [13.0549, -4.3732, 8.6758], [4.3516, 0.0, 6.5], [17.4066, -2.7698, 6.5], [8.7033, 2.7698, 6.5], [6.5275, 0.0, 8.6758], [8.7033, 4.3732, 8.6758], [6.5275, 2.7698, 8.6758], [8.7033, 0.0, 6.5], [10.8791, 4.3732, 6.5], [13.0549, 2.7698, 6.5], [10.8791, 0.0, 8.6758], [13.0549, 4.3732, 8.6758], [10.8791, 2.7698, 8.6758], [13.0549, 0.0, 6.5], [4.3516, -2.7698, 6.5], [17.4066, 2.7698, 6.5], [15.2308, 0.0, 8.6758], [6.5275, -2.7698, 8.6758], [15.2308, 2.7698, 8.6758], [17.4066, 0.0, 6.5], [8.7033, -2.7698, 6.5], [10.8791, -4.3732, 6.5], [19.5824, 0.0, 8.6758], [10.8791, -2.7698, 8.6758], [8.7033, -4.3732, 8.6758], [13.0549, -5.6313, 6.5], [15.2308, -1.5117, 6.5], [4.3516, 1.5117, 8.6758], [13.0549, -1.5117, 8.6758], [6.5275, 1.5117, 6.5], [8.7033, 5.6313, 6.5], [8.7033, 1.5117, 8.6758], [17.4066, -1.5117, 8.6758], [10.8791, 1.5117, 6.5], [13.0549, 5.6313, 6.5], [13.0549, 1.5117, 8.6758], [10.8791, 5.6313, 8.6758], [15.2308, 1.5117, 6.5], [6.5275, -1.5117, 6.5], [17.4066, 1.5117, 8.6758], [4.3516, -1.5117, 8.6758], [8.7033, -5.6313, 6.5], [10.8791, -1.5117, 6.5], [10.8791, -5.6313, 8.6758], [8.7033, -1.5117, 8.6758], [-0.0021, 0.0, 10.8572], [13.0568, -2.7754, 10.8394], [4.3548, 2.7731, 10.846], [2.1649, 0.0001, 12.9999], [15.2277, -2.7831, 13.0424], [13.0538, -4.3622, 13.029], [-0.021, 0.0003, 15.0797], [13.0498, -2.8159, 15.2637], [4.3273, 2.8257, 15.3064], [4.349, 0.0, 10.8615], [17.4066, -2.7627, 10.8274], [8.7, 2.773, 10.8461], [6.5275, 0.0001, 13.039], [8.7064, 4.3601, 13.0423], [6.5275, 2.8057, 12.9865], [4.3654, 0.0, 15.0921], [17.4066, -2.8349, 15.2621], [8.7278, 2.8259, 15.3057], [8.7058, 0.0, 10.8614], [10.877, 4.3675, 10.8395], [13.0568, 2.7755, 10.8395], [10.89, -0.0001, 13.0001], [13.0537, 4.3623, 13.029], [10.8802, 2.7808, 13.0291], [8.6895, -0.0001, 15.0923], [10.8849, 4.3274, 15.2636], [13.0494, 2.8156, 15.2636], [13.057, 0.0, 10.8572], [4.3548, -2.773, 10.846], [17.4065, 2.7627, 10.8274], [15.2326, 0.0, 13.0145], [6.5274, -2.8057, 12.9867], [15.2275, 2.783, 13.0422], [13.0752, -0.0001, 15.0797], [4.3271, -2.8258, 15.3057], [17.4064, 2.8349, 15.2625], [17.4065, 0.0, 10.8577], [8.7, -2.773, 10.846], [10.877, -4.3676, 10.8394], [19.5804, 0.0002, 13.0146], [10.8803, -2.7809, 13.0288], [8.7064, -4.36, 13.0421], [17.4068, 0.0002, 15.0947], [8.7276, -2.8262, 15.3054], [10.885, -4.327, 15.2636], [6.5271, 0.0003, 16.9489], [13.0557, -5.626, 10.8433], [15.2314, -1.5173, 10.8458], [4.3565, 1.5411, 13.0232], [13.059, -1.542, 13.0035], [13.0491, -5.674, 15.1341], [15.2344, -1.4892, 15.1567], [6.5274, 1.5063, 10.8448], [8.7026, 5.6258, 10.8459], [8.6985, 1.541, 13.0232], [17.4066, -1.5458, 13.0072], [6.5276, 1.5657, 15.1686], [8.6996, 5.6537, 15.1568], [10.8783, 1.517, 10.8434], [13.0556, 5.626, 10.8433], [13.0589, 1.5419, 13.0035], [10.8751, 5.6012, 13.0035], [10.885, 1.4689, 15.1342], [13.049, 5.6744, 15.134], [15.2313, 1.5173, 10.8459], [6.5274, -1.5063, 10.8448], [17.4065, 1.546, 13.0073], [4.3564, -1.541, 13.023], [15.2345, 1.4895, 15.1568], [6.5274, -1.5653, 15.1685], [8.7025, -5.6257, 10.8458], [10.8783, -1.517, 10.8433], [10.8751, -5.601, 13.0034], [8.6985, -1.5411, 13.023], [8.6994, -5.653, 15.1569], [10.885, -1.4694, 15.1342]]}}}, {"form": 2, "energy, eV": {"r²SCAN": 1.03, "PBEsol": 1.06, "RPBE": 0.95}, "in r²SCAN": {"parts": [{"part": "Al adatom", "height over the top": 1.69, "straight beneath": "Ru, 3.9 down", "neighbours": {"Al": "1 at 2.48, 1 at 2.52", "Ru": "2 at 2.65"}}]}}], "hops, with energies likewise": [{"hop": 1, "from form": 1, "to form": 2, "moves": ["Al goes 2.53 Å"], "saddle, eV": {"r²SCAN": 1.09, "PBEsol": 1.11, "RPBE": 0.99}, "r²SCAN Vineyard prefactor from form 1, THz": 7.1}, {"hop": 2, "from form": 2, "to form": 1, "moves": ["Al goes 4.51 Å, from Al's site to off the sites", "Al goes 2.29 Å, from off the sites to Al's site"], "saddle, eV": {"r²SCAN": 2.49, "PBEsol": 2.45, "RPBE": 2.23}, "r²SCAN Vineyard prefactor from form 1, THz": 30.0}], "directions": {"along [-110]": {"the hops in one period of r²SCAN's route, each in some orientation and sense": [1, 1], "limiting hop": {"r²SCAN": 1, "PBEsol": 1, "RPBE": 1}, "migration barrier, eV": {"r²SCAN": 1.09, "PBEsol": 1.11, "RPBE": 0.99, "spread": "0.11 eV, or 11% of their mean size"}, "rates": {"r²SCAN unstable mode, i THz": 1.9, "r²SCAN Vineyard prefactor from form 1, in the fixed cell, THz": 7.1, "log10 of the passages over one such saddle each way, per second, over the number of defects in the lowest form": {"100 °C": {"r²SCAN": -1.9, "PBEsol": -2.1, "RPBE": -0.5, "spread": 1.6}, "300 °C": {"r²SCAN": 3.3, "PBEsol": 3.1, "RPBE": 4.1, "spread": 1.0}, "400 °C": {"r²SCAN": 4.7, "PBEsol": 4.6, "RPBE": 5.4, "spread": 0.8}}}, "log10 of the defect's own diffusion coefficient at 300 °C, in cm²/s": {"r²SCAN": -11.5, "PBEsol": -11.6, "RPBE": -10.6}, "limiting saddle, in r²SCAN": {"moving atoms": [{"element": "Al", "off the straight line": 0.23, "neighbours": {"Ru": "1 at 2.44", "Al": "1 at 2.54, 1 at 2.64"}, "Bader charge": 0.71}], "structure": {"elements, in order": "Al30Ru20Al46Ru30", "positions": [[0.0, 0.0, 6.5], [13.0549, -2.7698, 6.5], [4.3516, 2.7698, 6.5], [2.1758, 0.0, 8.6758], [15.2308, -2.7698, 8.6758], [13.0549, -4.3732, 8.6758], [4.3516, 0.0, 6.5], [17.4066, -2.7698, 6.5], [8.7033, 2.7698, 6.5], [6.5275, 0.0, 8.6758], [8.7033, 4.3732, 8.6758], [6.5275, 2.7698, 8.6758], [8.7033, 0.0, 6.5], [10.8791, 4.3732, 6.5], [13.0549, 2.7698, 6.5], [10.8791, 0.0, 8.6758], [13.0549, 4.3732, 8.6758], [10.8791, 2.7698, 8.6758], [13.0549, 0.0, 6.5], [4.3516, -2.7698, 6.5], [17.4066, 2.7698, 6.5], [15.2308, 0.0, 8.6758], [6.5275, -2.7698, 8.6758], [15.2308, 2.7698, 8.6758], [17.4066, 0.0, 6.5], [8.7033, -2.7698, 6.5], [10.8791, -4.3732, 6.5], [19.5824, 0.0, 8.6758], [10.8791, -2.7698, 8.6758], [8.7033, -4.3732, 8.6758], [13.0549, -5.6313, 6.5], [15.2308, -1.5117, 6.5], [4.3516, 1.5117, 8.6758], [13.0549, -1.5117, 8.6758], [6.5275, 1.5117, 6.5], [8.7033, 5.6313, 6.5], [8.7033, 1.5117, 8.6758], [17.4066, -1.5117, 8.6758], [10.8791, 1.5117, 6.5], [13.0549, 5.6313, 6.5], [13.0549, 1.5117, 8.6758], [10.8791, 5.6313, 8.6758], [15.2308, 1.5117, 6.5], [6.5275, -1.5117, 6.5], [17.4066, 1.5117, 8.6758], [4.3516, -1.5117, 8.6758], [8.7033, -5.6313, 6.5], [10.8791, -1.5117, 6.5], [10.8791, -5.6313, 8.6758], [8.7033, -1.5117, 8.6758], [0.0033, 0.0015, 10.8579], [13.0559, -2.7762, 10.8485], [4.3538, 2.774, 10.8342], [2.1641, 0.0011, 13.0291], [15.2303, -2.7523, 12.9976], [13.0539, -4.3571, 13.069], [0.0252, 0.0099, 15.0941], [13.0427, -2.7766, 15.2945], [4.3337, 2.9226, 15.2017], [4.3509, 0.0003, 10.852], [17.4073, -2.772, 10.8444], [8.701, 2.7744, 10.8463], [6.5248, -0.0039, 13.0249], [8.702, 4.365, 13.0438], [6.5261, 2.7908, 13.0529], [4.3041, -0.0776, 14.9562], [17.4178, -2.7856, 15.2869], [8.6837, 2.8177, 15.2964], [8.6987, 0.0011, 10.8564], [10.8777, 4.3715, 10.8407], [13.051, 2.7719, 10.8381], [10.8781, 0.0009, 13.0072], [13.0442, 4.3519, 13.0269], [10.8709, 2.778, 13.0248], [8.6699, 0.0072, 15.1106], [10.8625, 4.3116, 15.2588], [13.0381, 2.8211, 15.2673], [13.0528, -0.0001, 10.8573], [4.3505, -2.7833, 10.8201], [17.4098, 2.7739, 10.8415], [15.2318, 0.0139, 12.9995], [6.5362, -2.7855, 13.0386], [15.2311, 2.7822, 13.0153], [13.0583, 0.0149, 15.093], [4.3447, -2.8512, 15.2633], [17.416, 2.8282, 15.2717], [17.4097, 0.002, 10.858], [8.7043, -2.7714, 10.843], [10.8812, -4.3683, 10.8444], [19.5867, 0.0032, 13.0128], [10.88, -2.7746, 13.0358], [8.7106, -4.3622, 13.0302], [17.4077, 0.0182, 15.0975], [8.7047, -2.8186, 15.2601], [10.9025, -4.3207, 15.2739], [4.9244, 1.1744, 17.0828], [13.06, -5.6203, 10.8567], [15.2313, -1.5082, 10.8342], [4.3524, 1.553, 13.0173], [13.0509, -1.5319, 13.0072], [13.1124, -5.651, 15.2188], [15.2345, -1.4577, 15.1236], [6.5249, 1.5201, 10.8537], [8.704, 5.627, 10.8464], [8.6951, 1.538, 13.0198], [17.4127, -1.533, 13.0079], [6.4884, 1.5034, 15.2403], [8.7063, 5.6759, 15.1574], [10.8757, 1.5149, 10.8416], [13.0552, 5.6271, 10.8461], [13.0505, 1.5435, 13.0023], [10.8764, 5.6031, 13.0097], [10.8682, 1.483, 15.1426], [13.0439, 5.6304, 15.151], [15.2313, 1.5166, 10.8377], [6.5255, -1.5178, 10.8481], [17.4119, 1.5452, 13.0076], [4.3486, -1.5696, 12.9807], [15.2298, 1.5046, 15.1452], [6.5079, -1.4893, 15.1605], [8.707, -5.6258, 10.8455], [10.8783, -1.5155, 10.8445], [10.8878, -5.6005, 13.0197], [8.703, -1.5347, 13.0115], [8.7145, -5.6482, 15.152], [10.8693, -1.4653, 15.1501]]}}}, "across [-110]": {"the hops in one period of r²SCAN's route, each in some orientation and sense": [2, 1], "limiting hop": {"r²SCAN": 2, "PBEsol": 2, "RPBE": 2}, "migration barrier, eV": {"r²SCAN": 2.49, "PBEsol": 2.45, "RPBE": 2.23, "spread": "0.25 eV, or 11% of their mean size"}, "rates": {"r²SCAN unstable mode, i THz": 3.3, "r²SCAN Vineyard prefactor from form 1, in the fixed cell, THz": 30.0, "log10 of the passages over one such saddle each way, per second, over the number of defects in the lowest form": {"100 °C": {"r²SCAN": -20.1, "PBEsol": -19.5, "RPBE": -16.7, "spread": 3.4}, "300 °C": {"r²SCAN": -8.4, "PBEsol": -8.0, "RPBE": -6.2, "spread": 2.2}, "400 °C": {"r²SCAN": -5.1, "PBEsol": -4.8, "RPBE": -3.2, "spread": 1.9}}}, "log10 of the defect's own diffusion coefficient at 300 °C, in cm²/s": {"r²SCAN": -22.4, "PBEsol": -22.0, "RPBE": -20.1}, "limiting saddle, in r²SCAN": {"moving atoms": [{"element": "Al", "off the straight line": 0.97, "neighbours": {"Ru": "1 at 2.39", "Al": "1 at 2.44, 2 at 2.60"}}, {"element": "Al", "off the straight line": 0.02, "neighbours": {"Al": "1 at 2.42, 1 at 2.44", "Ru": "2 at 2.54"}}], "structure": {"elements, in order": "Al30Ru20Al46Ru30", "positions": [[0.0, 0.0, 6.5], [13.0549, -2.7698, 6.5], [4.3516, 2.7698, 6.5], [2.1758, 0.0, 8.6758], [15.2308, -2.7698, 8.6758], [13.0549, -4.3732, 8.6758], [4.3516, 0.0, 6.5], [17.4066, -2.7698, 6.5], [8.7033, 2.7698, 6.5], [6.5275, 0.0, 8.6758], [8.7033, 4.3732, 8.6758], [6.5275, 2.7698, 8.6758], [8.7033, 0.0, 6.5], [10.8791, 4.3732, 6.5], [13.0549, 2.7698, 6.5], [10.8791, 0.0, 8.6758], [13.0549, 4.3732, 8.6758], [10.8791, 2.7698, 8.6758], [13.0549, 0.0, 6.5], [4.3516, -2.7698, 6.5], [17.4066, 2.7698, 6.5], [15.2308, 0.0, 8.6758], [6.5275, -2.7698, 8.6758], [15.2308, 2.7698, 8.6758], [17.4066, 0.0, 6.5], [8.7033, -2.7698, 6.5], [10.8791, -4.3732, 6.5], [19.5824, 0.0, 8.6758], [10.8791, -2.7698, 8.6758], [8.7033, -4.3732, 8.6758], [13.0549, -5.6313, 6.5], [15.2308, -1.5117, 6.5], [4.3516, 1.5117, 8.6758], [13.0549, -1.5117, 8.6758], [6.5275, 1.5117, 6.5], [8.7033, 5.6313, 6.5], [8.7033, 1.5117, 8.6758], [17.4066, -1.5117, 8.6758], [10.8791, 1.5117, 6.5], [13.0549, 5.6313, 6.5], [13.0549, 1.5117, 8.6758], [10.8791, 5.6313, 8.6758], [15.2308, 1.5117, 6.5], [6.5275, -1.5117, 6.5], [17.4066, 1.5117, 8.6758], [4.3516, -1.5117, 8.6758], [8.7033, -5.6313, 6.5], [10.8791, -1.5117, 6.5], [10.8791, -5.6313, 8.6758], [8.7033, -1.5117, 8.6758], [0.0001, 0.0163, 10.8708], [13.0522, -2.7796, 10.8555], [4.3479, 2.775, 10.8399], [2.179, -0.0085, 13.0299], [15.2178, -2.7732, 13.0302], [13.0375, -4.3872, 13.0685], [13.0454, -2.7498, 15.2235], [4.2953, 2.8321, 15.2667], [4.344, 0.0021, 10.8542], [17.4042, -2.7682, 10.8384], [8.6947, 2.7724, 10.8351], [6.5223, 0.0062, 13.0066], [8.6824, 4.3444, 13.0248], [6.5091, 2.7791, 13.0136], [4.2768, 0.0267, 15.0984], [17.3925, -2.8406, 15.245], [8.6848, 2.818, 15.2713], [8.7053, -0.0027, 10.8495], [10.8791, 4.3605, 10.7996], [13.0634, 2.7724, 10.8351], [10.8792, 0.0241, 12.9318], [13.0759, 4.3442, 13.0249], [10.8791, 2.7908, 12.9833], [8.6163, 0.0489, 15.1094], [10.8794, 4.2571, 15.2529], [13.0735, 2.8177, 15.2715], [13.0529, -0.0027, 10.8496], [4.3541, -2.7683, 10.8383], [17.4104, 2.775, 10.8399], [15.2358, 0.0061, 13.0064], [6.5404, -2.7733, 13.0303], [15.2492, 2.7789, 13.0136], [13.1414, 0.0489, 15.1095], [4.3655, -2.8409, 15.2451], [17.4625, 2.8318, 15.2668], [17.4142, 0.0021, 10.8542], [8.706, -2.7796, 10.8554], [10.8791, -4.3522, 10.8763], [19.5793, -0.0085, 13.0301], [10.8791, -2.8137, 13.2012], [8.7208, -4.3871, 13.0683], [17.4822, 0.0268, 15.0986], [8.7122, -2.7501, 15.223], [10.8784, -3.192, 16.5885], [-0.0001, -0.1654, 14.9338], [0.001, 1.508, 16.6836], [13.0508, -5.6193, 10.8518], [15.2245, -1.5162, 10.8474], [4.3372, 1.5423, 13.009], [13.034, -1.5199, 13.0219], [12.9772, -5.6464, 15.2443], [15.2585, -1.4664, 15.1402], [6.5219, 1.5119, 10.8403], [8.7061, 5.626, 10.8441], [8.6944, 1.5478, 12.9986], [17.403, -1.5336, 13.0037], [6.484, 1.5084, 15.1407], [8.7023, 5.6102, 15.1492], [10.8791, 1.5167, 10.823], [13.0522, 5.6259, 10.8441], [13.0638, 1.5477, 12.9987], [10.8792, 5.5398, 12.9635], [10.879, 1.4936, 15.0972], [13.0561, 5.6104, 15.1491], [15.2363, 1.5119, 10.8402], [6.5338, -1.5162, 10.8474], [17.4212, 1.5423, 13.0091], [4.3552, -1.5338, 13.0036], [15.2741, 1.5077, 15.1405], [6.4995, -1.4666, 15.1402], [8.7075, -5.6193, 10.8518], [10.8791, -1.538, 10.8623], [10.8791, -5.6246, 13.0292], [8.7242, -1.5198, 13.0217], [8.7819, -5.645, 15.2445], [10.8789, -1.2481, 15.197]]}}}}, "for reference, copper's adatom on (111), calculated alike": {"migration barrier, eV": {"r²SCAN": 0.05, "PBEsol": 0.05, "RPBE": 0.05}, "activation energy, with its formation, eV": {"r²SCAN": 0.94, "PBEsol": 0.99, "RPBE": 0.75}}, "doubts": ["Some of these results are doubtful; see the notes after them."], "notes_on_the_results": {"doubts": ["In r²SCAN the Al adatom on (110) forms for under 0.15 eV, so in equilibrium this face wouldn't stay as it was cut.", "Among the single defects, which set the chemical potentials: The search found other magnetic states, lower by up to 0.53 eV in r²SCAN, 0.19 eV in PBEsol and 0.26 eV in RPBE. Their energies are used, but their structures weren't relaxed again. r²SCAN tends to overstate metals' magnetism."]}, "run_times": ["r²SCAN relaxation of the crystal, and its stresses in each functional, in the DFT code (5 atoms): 140 s on 16 vCPUs (AMD EPYC).", "r²SCAN relaxation of the clean face in the DFT code (25 atoms): 18 s on 16 vCPUs (AMD EPYC).", "r²SCAN relaxation, 3 runs (125 to 126 atoms): 53 to 97 s each on 16 vCPUs (AMD EPYC, Intel Xeon).", "r²SCAN single point, with a search for lower electronic states, in the DFT code, 5 runs (125 to 126 atoms): 767 to 1,166 s each on 16 vCPUs (AMD EPYC, Intel Xeon).", "PBEsol single point, with a search for lower electronic states, in the DFT code, 5 runs (125 to 126 atoms): 201 to 766 s each on 16 vCPUs (AMD EPYC, Intel Xeon).", "RPBE single point, with a search for lower electronic states, in the DFT code, 5 runs (125 to 126 atoms): 253 to 557 s each on 16 vCPUs (AMD EPYC, Intel Xeon).", "r²SCAN vibrations in the DFT code (125 atoms): 3,813 s on 16 vCPUs (Intel Xeon).", "search for forms and paths on a learned potential (126 atoms): 561 s on 16 vCPUs (AMD EPYC).", "r²SCAN single points on proposed structures in the DFT code (126 atoms): 149 s on 16 vCPUs (AMD EPYC).", "r²SCAN climbing-image elastic band in the DFT code, 2 runs (126 atoms): 709 to 1,093 s each on 16 vCPUs (Intel Xeon).", "r²SCAN vibrations, for some of the atoms, in the DFT code, 10 runs (126 atoms): 103 to 133 s each on one H100."]}